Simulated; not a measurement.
{"formula": "Bi2O2S", "space_group": "Pnnm", "property": "shifts of the vibrations at Γ with pressure", "method": {"name": "harmonic modes at Γ, from force constants by perturbation theory in r²SCAN, in cells with 2% less and more volume, with the shape and atoms relaxed", "program": "The DFT code, with our own scripts for the modes and their slopes", "known_error": "In our tests on 14 insulators without moments, half of 62 measured slopes, all under 10 cm⁻¹ per GPa, were met within 0.4, and nine in ten within 1.1."}, "notes": ["A Grüneisen parameter is −d ln ν/d ln V, and a slope is that times the frequency over the bulk modulus, both at zero pressure and 0 K.", "Under 50 cm⁻¹ neither a Grüneisen parameter nor a slope counts as a value, since a small error in the forces can change them much.", "In our tests, two codes' Grüneisen parameters differed by up to 0.15 for lines above 170 cm⁻¹, and mostly by up to 0.4 for those from 90 to 150, and none under 90 was compared. For a line near 90 cm⁻¹ that pressure softens fast, they were −5.9 and −4.4.", "Polar modes are taken at their transverse frequencies.", "The vibrations are calculated without spin–orbit coupling, which can shift them with such heavy atoms.", "The remaining notes are on the crystal's structure and ground state.", "Without spin–orbit coupling, the gap in r²SCAN of a compound of Pb, Bi or Po can be far wider than the real one, as it is in PbTe and Bi₂Te₃.", "With spin–orbit coupling a gap in r²SCAN is usually too narrow, so it needn't be nearer the real one than the gap without."], "caution": "Some of these results are doubtful; see the notes after them.", "values": {"highest_mode_slope_cm-1_per_GPa": 1.7, "highest_mode_gruneisen_parameter": 0.16, "least_gruneisen_parameter_of_modes_from_50_cm-1": null, "modes": [{"frequency_cm-1": 17, "symmetry": "B2g", "allowed_in": "Raman", "gruneisen_parameter": null, "slope_cm-1_per_GPa": null, "kinetic_energy_and_motion": "Bi 97%"}, {"frequency_cm-1": 30, "symmetry": "Ag", "allowed_in": "Raman", "gruneisen_parameter": null, "slope_cm-1_per_GPa": null, "kinetic_energy_and_motion": "Bi 95%"}, {"frequency_cm-1": 37, "symmetry": "B2u", "allowed_in": "infrared", "gruneisen_parameter": null, "slope_cm-1_per_GPa": null, "kinetic_energy_and_motion": "Bi 48%, S 45%"}, {"frequency_cm-1": 42, "symmetry": "Au", "allowed_in": "neither Raman nor infrared", "gruneisen_parameter": null, "slope_cm-1_per_GPa": null, "kinetic_energy_and_motion": "Bi 90%"}, {"frequency_cm-1": 47, "symmetry": "B1u", "allowed_in": "infrared", "gruneisen_parameter": null, "slope_cm-1_per_GPa": null, "kinetic_energy_and_motion": "S 77%"}, {"frequency_cm-1": 62, "symmetry": "B3u", "allowed_in": "infrared", "gruneisen_parameter": null, "slope_cm-1_per_GPa": null, "kinetic_energy_and_motion": "S 89%"}, {"frequency_cm-1": 64, "symmetry": "B3g", "allowed_in": "Raman", "gruneisen_parameter": 1.0, "slope_cm-1_per_GPa": 1.2, "kinetic_energy_and_motion": "Bi 100%"}, {"frequency_cm-1": 71, "symmetry": "B2u", "allowed_in": "infrared", "gruneisen_parameter": -0.5, "slope_cm-1_per_GPa": -0.6, "kinetic_energy_and_motion": "S 57%, Bi 42%"}, {"frequency_cm-1": 78, "symmetry": "B1g", "allowed_in": "Raman", "gruneisen_parameter": 0.9, "slope_cm-1_per_GPa": 1.3, "kinetic_energy_and_motion": "Bi 95%"}, {"frequency_cm-1": 81, "symmetry": "B1g", "allowed_in": "Raman", "gruneisen_parameter": -1.5, "slope_cm-1_per_GPa": -2.2, "kinetic_energy_and_motion": "Bi 98%"}, {"frequency_cm-1": 118, "symmetry": "B2u", "allowed_in": "infrared", "gruneisen_parameter": 0.3, "slope_cm-1_per_GPa": 0.7, "kinetic_energy_and_motion": "S 74%, Bi 20%"}, {"frequency_cm-1": 124, "symmetry": "Au", "allowed_in": "neither Raman nor infrared", "gruneisen_parameter": -0.3, "slope_cm-1_per_GPa": -0.8, "kinetic_energy_and_motion": "S 89%"}, {"frequency_cm-1": 147, "symmetry": "B3u", "allowed_in": "infrared", "gruneisen_parameter": 1.1, "slope_cm-1_per_GPa": 2.9, "kinetic_energy_and_motion": "Bi 89%"}, {"frequency_cm-1": 164, "symmetry": "Ag", "allowed_in": "Raman", "gruneisen_parameter": 1.8, "slope_cm-1_per_GPa": 5.4, "kinetic_energy_and_motion": "Bi 97%"}, {"frequency_cm-1": 229, "symmetry": "B3u", "allowed_in": "infrared", "gruneisen_parameter": 0.23, "slope_cm-1_per_GPa": 1.0, "kinetic_energy_and_motion": "S 65%, O 28%"}, {"frequency_cm-1": 264, "symmetry": "Ag", "allowed_in": "Raman", "gruneisen_parameter": 1.99, "slope_cm-1_per_GPa": 9.7, "kinetic_energy_and_motion": "O 93%; stretches Bi–O"}, {"frequency_cm-1": 272, "symmetry": "B3u", "allowed_in": "infrared", "gruneisen_parameter": 1.41, "slope_cm-1_per_GPa": 7.1, "kinetic_energy_and_motion": "O 66%, S 27%; stretches Bi–O"}, {"frequency_cm-1": 277, "symmetry": "B2g", "allowed_in": "Raman", "gruneisen_parameter": 1.16, "slope_cm-1_per_GPa": 6.0, "kinetic_energy_and_motion": "O 97%; stretches Bi–O"}, {"frequency_cm-1": 283, "symmetry": "B1u", "allowed_in": "infrared", "gruneisen_parameter": 0.88, "slope_cm-1_per_GPa": 4.6, "kinetic_energy_and_motion": "O 82%, S 17%; stretches Bi–O"}, {"frequency_cm-1": 388, "symmetry": "B3u", "allowed_in": "infrared", "gruneisen_parameter": -0.09, "slope_cm-1_per_GPa": -0.7, "kinetic_energy_and_motion": "O 97%; stretches Bi–O"}, {"frequency_cm-1": 391, "symmetry": "B2u", "allowed_in": "infrared", "gruneisen_parameter": 1.54, "slope_cm-1_per_GPa": 11.2, "kinetic_energy_and_motion": "O 84%; stretches Bi–O"}, {"frequency_cm-1": 391, "symmetry": "Ag", "allowed_in": "Raman", "gruneisen_parameter": -0.13, "slope_cm-1_per_GPa": -0.9, "kinetic_energy_and_motion": "O 99%; stretches Bi–O"}, {"frequency_cm-1": 428, "symmetry": "B1g", "allowed_in": "Raman", "gruneisen_parameter": 1.85, "slope_cm-1_per_GPa": 14.7, "kinetic_energy_and_motion": "O 99%; stretches Bi–O"}, {"frequency_cm-1": 433, "symmetry": "Au", "allowed_in": "neither Raman nor infrared", "gruneisen_parameter": 1.63, "slope_cm-1_per_GPa": 13.1, "kinetic_energy_and_motion": "O 98%; stretches Bi–O"}, {"frequency_cm-1": 438, "symmetry": "B3g", "allowed_in": "Raman", "gruneisen_parameter": 1.54, "slope_cm-1_per_GPa": 12.5, "kinetic_energy_and_motion": "O 100%; stretches Bi–O"}, {"frequency_cm-1": 481, "symmetry": "B2u", "allowed_in": "infrared", "gruneisen_parameter": -0.07, "slope_cm-1_per_GPa": -0.7, "kinetic_energy_and_motion": "O 96%; stretches Bi–O"}, {"frequency_cm-1": 546, "symmetry": "B1g", "allowed_in": "Raman", "gruneisen_parameter": 0.16, "slope_cm-1_per_GPa": 1.7, "kinetic_energy_and_motion": "O 94%; stretches Bi–O"}], "bulk_modulus_GPa": 54, "percent_change_of_axes_for_1_percent_of_volume": {"a": 0.58, "b": 0.22, "c": 0.2}}, "structure": {"cell": {"a": 3.92, "b": 11.965, "c": 3.849}, "sites": [["Bi", "4g", 0.1111, 0.3556, 0], ["O", "4g", 0.4232, 0.7486, 0], ["S", "2a", 0, 0, 0]], "relaxed_in": "r²SCAN", "starting_structure": "a calculated one from the Materials Project"}, "ground_state": {"method": "r²SCAN", "program": "dft", "energy_above_hull_meV_per_atom": 0, "magnetic_order": "none"}, "notes_on_the_results": {"notes": ["The lines at 37 and 62 cm⁻¹ move too unevenly on the two sides to have a single slope. Squeezing and stretching give Grüneisen parameters of 16.56 and 8.71 at 37 cm⁻¹; 2.37 and −0.59 at 62 cm⁻¹. Any other figure for such a line is the mean of the two sides', and counts as no value.", "The lowest frequency is too near zero to tell whether the crystal would distort, since for such a vibration a real one under 20 cm⁻¹ can't be told from an imaginary one.", "A separate calculation of its harmonic spectrum, by frozen waves, found no imaginary mode at its own wavevectors."]}, "run_times": {"this_property": ["r²SCAN relaxation in a fixed cell, 8 runs (10 atoms, 196 k-points): from 4 s (1 step) to 19 s (6 steps) on 16 vCPUs (AMD EPYC), summing to 1.7 min.", "r²SCAN DFPT Γ-point phonons with their ground state, 3 runs (10 atoms, 100 k-points): 78 s to 3.0 min each on 16 vCPUs (AMD EPYC), summing to 7.3 min.", "Together these used 2.4 vCPU-hours."]}}